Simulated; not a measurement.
{"formula": "MoTe3SeBr", "space_group": "P-1", "property": "Bader charges", "method": {"name": "r²SCAN+rVV10, with Bader's analysis of the density", "program": "our DFT code", "known_error": "In our tests on over 100 crystals, our DFT code's and VASP's mean charges of an element differed by 0.01 e in the median, and by about 0.3 e at most, in perchlorates, where our DFT code's match a calculation with all the electrons."}, "notes": ["Sites are numbered by element in the order of the structure's list, and are given only where an element's atoms differ by 0.05 e or more.", "A Bader charge is not an oxidation state: in a salt it's usually smaller, and in an alloy it also counts how the atoms share the space.", "Our own script averages the atoms' charges, and gives any maximum of the density on a bond between two like atoms of a non-metal or metalloid to those atoms.", "The values leave out spin–orbit coupling.", "The remaining notes are on the crystal's structure and ground state.", "Without spin–orbit coupling, a narrow gap in r²SCAN+rVV10 of a compound of Sb, Te, Hg or Tl can be too wide as well as too narrow."], "caution": "The crystal's structure or ground state is in some doubt; see the notes after the results.", "structure": {"cell": {"a": 6.711, "b": 7.896, "c": 7.706, "alpha": 111.71, "beta": 102.75, "gamma": 101.61}, "sites": [["Mo", "2i", 0.216, 0.0005, 0.4994], ["Te", "2i", 0.1221, 0.3288, 0.6766], ["Te", "2i", 0.3885, 0.8682, 0.1809], ["Te", "2i", 0.4587, 0.7603, 0.5666], ["Se", "2i", 0.0279, 0.8865, 0.7105], ["Br", "2i", 0.2489, 0.4034, 0.0825]], "relaxed_in": "r²SCAN+rVV10", "starting_structure": "a calculated one from the Open Quantum Materials Database"}, "values": {"mean_charges_e": {"Mo": 0.89, "Te": 0.05, "Se": -0.49, "Br": -0.55}, "charges_of_unlike_sites_e": {"Te1": 0.21, "Te2": 0.01, "Te3": -0.07}, "mean_basin_volumes_Å3": {"Mo": 14.5, "Te": 32.6, "Se": 29.2, "Br": 34.3}}, "ground_state": {"method": "r²SCAN+rVV10", "program": "our DFT code", "energy_above_hull_meV_per_atom": 30, "magnetic_order": "none"}, "notes_on_the_results": {"notes": ["The remaining notes are on the crystal's structure and ground state.", "The crystal's relaxation moved far from the starting structure."]}, "run_times": {"this_property": ["Our DFT code, r²SCAN+rVV10 single point with Bader charges (12 atoms, 112 k-points): 22 s on 16 vCPUs (Intel Xeon)."]}}